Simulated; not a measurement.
{"formula": "ZnInAlTe4", "space_group": "I-4", "property": "piezoelectric response", "method": {"name": "r²SCAN+rVV10, from the Berry phases and stresses of strained cells, the Born charges and the vibrations at Γ, at 0 K, with the response to a field in r²SCAN", "program": "dft", "known_error": "In our tests of r²SCAN on three crystals like wurtzite, d₃₃ was 2 to 20% from the measured one, and a soft crystal's coefficients, or those whose electrons' and atoms' parts largely cancel, can be much further off."}, "notes": ["The coefficients are the independent ones of one domain, in Voigt's notation, with x along a and y in the plane of a and b. e is for a held strain, and d for a free crystal. Both change sign in the inverted crystal.", "The values leave out spin–orbit coupling.", "The remaining notes are on the crystal's structure and ground state.", "The gap in r²SCAN+rVV10 is typically 20 to 30% too narrow, by our tests.", "With spin–orbit coupling a gap in r²SCAN+rVV10 is usually too narrow, so it needn't be nearer the real one than the gap without."], "caution": "Some of these results are doubtful; see the notes after them.", "structure": {"cell": {"a": 6.145, "c": 11.891}, "sites": [["Zn", "2a", 0, 0, 0], ["In", "2b", 0, 0, 0.5], ["Al", "2c", 0, 0.5, 0.25], ["Te", "8g", 0.2279, 0.2502, 0.8618]], "relaxed_in": "r²SCAN+rVV10", "starting_structure": "a calculated one, made by putting other elements into a structure from the Materials Project or the Crystallography Open Database and relaxing it with the learned potential PET-OMat"}, "values": {"largest_longitudinal_e_C_per_m2": 0.15, "largest_longitudinal_d_pC_per_N": 3.0, "largest_shear_d_pC_per_N": 7.3, "size_of_hydrostatic_d_pC_per_N": 0.0, "largest_longitudinal_g_mV_m_per_N": 31.1, "largest_thickness_coupling_k2_percent": 0.3, "largest_shear_thickness_coupling_k2_percent": 0.8, "largest_clamped_film_e31f_C_per_m2": 0.17, "largest_harvesting_figure_GPa": 0.29, "e_C_per_m2": {"e14": -0.1, "e15": 0.05, "e31": 0.04, "e36": -0.16}, "d_pC_per_N": {"d14": -3.6, "d15": 1.8, "d31": 1.6, "d36": -6.6}, "elastic_constants_GPa": {"C11": 50.2, "C12": 22.5, "C13": 27.6, "C33": 49.5, "C44": 27.8, "C66": 24.3, "C16": 0.4}}, "ground_state": {"method": "r²SCAN+rVV10", "program": "dft", "energy_above_hull_meV_per_atom": 0, "magnetic_order": "none"}, "notes_on_the_results": {"notes": ["The longitudinal e is largest in size along (x, y, z) = (0.46, 0.67, 0.58), at −0.15 C/m². Of that, +0.52 comes from the electrons with the atoms held, and −0.67 from the atoms' shifts.", "A plate's most nearly longitudinal thickness vibration has a coupling k² of up to 0.3%, with the plate's normal along (x, y, z) = (0.44, 0.70, 0.56). Along it, the static permittivity with the cell held is 10.7, and the stiffness against stretching is 68 GPa. A shear thickness vibration's k² is up to 0.8%, with the normal along (x, y, z) = (−0.14, 0.71, 0.69). Its motion is along (x, y, z) = (0.98, 0.15, 0.10), with an e of 0.14 C/m² in size and a stiffness at zero field of 25.1 GPa. The static permittivity along that normal is 10.7.", "In a film that its substrate holds in the plane, the transverse coefficient e₃₁,f, which is the charge on its faces for a stretch in the plane, is up to 0.17 C/m² in size, with the film's normal along c. With that normal, e₃₁,f is −0.17 C/m² for a stretch along (x, y, z) = (0.61, 0.79, 0.00), against +0.17 for one across that. Of the −0.17, +0.46 comes from the electrons with the atoms held, and −0.63 from the atoms' shifts. The harvesting figure e₃₁,f²/ε is up to 0.29 GPa, with the normal along c, where the film's relative permittivity is 10.7.", "In size, the largest longitudinal d is 3.0 pC/N, along (x, y, z) = (0.43, 0.69, 0.58). The largest voltage coefficient g of a plate with electrodes on its faces, which is d over the free crystal's permittivity, both along its normal, is 31.1 mV m/N, along (x, y, z) = (0.43, 0.69, 0.58). The largest shear coefficient of any cut is 7.3 pC/N in size, with the field along c, and the shear in the plane normal to the field. The crystal isn't polar, so an equal pressure on all sides gives no polarisation.", "The electrons' and the atoms' parts largely cancel, so e and the figures that follow from it are rough."]}, "run_times": {"this_property": ["r²SCAN+rVV10 finite-difference Γ-point phonons with their ground state (7 atoms, 75 k-points): 45 s on 16 vCPUs (AMD EPYC).", "r²SCAN DFPT permittivity and Born charges with their ground state (7 atoms, 75 k-points, 7×7×7 k-mesh for the density and further k-points of its own for the field's response): 45 s on 16 vCPUs (AMD EPYC).", "r²SCAN+rVV10 single point with Berry-phase polarisation, 3 runs (7 atoms, 6×6×6 k-mesh): 19 to 35 s each on 4 vCPUs (AMD EPYC), summing to 87 s.", "r²SCAN+rVV10 single point with Berry-phase polarisation, 2 runs (7 atoms, 6×6×6 k-mesh): 14 to 17 s each on 16 vCPUs (AMD EPYC).", "Together these used 38 vCPU-minutes."]}}